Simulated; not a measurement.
{"formula": "CAs2O5", "space_group": "P1", "property": "relaxed structure and formation energy", "method": {"name": "r²SCAN+rVV10", "program": "dft", "known_error": "On layered crystals in our tests, it missed measured formation enthalpies by 0.08 eV per atom and volumes by 1.9% on average. Its competing phases and elements may have used one too. Put on one zero, their energies agreed within 0.13 meV per atom in nine of ten, but about one magnetic run in fifty ended in another state."}, "notes": ["A learned potential took the relaxation's first steps, and DFT finished it. No distortion of lower symmetry was looked for, except any that an order of spins or orbitals brings, so the crystal may be unstable against one.", "The hull is built from a list of measured and predicted phases of these elements, in the same method. Most of those were relaxed by a learned potential and then loosely by DFT, which in a few left the potential's cell as it was.", "A label such as As1 counts that element's sites, in the structure's order.", "Our list of phases has no other structure of this formula, so none was compared.", "The gap in r²SCAN+rVV10 is typically 20 to 30% too narrow, by our tests."], "caution": "Some of these results are doubtful; see the notes after them.", "structure": {"cell": {"a": 4.555, "b": 4.905, "c": 5.516, "alpha": 93.15, "beta": 98.22, "gamma": 112.85}, "sites": [["C", "1a", 0, 0, 0], ["As", "1a", 0.0917, 0.5848, 0.6876], ["As", "1a", 0.4907, 0.0716, 0.3781], ["O", "1a", 0.0308, 0.7403, 0.9819], ["O", "1a", 0.2173, 0.2023, 0.1733], ["O", "1a", 0.1822, 0.9291, 0.5587], ["O", "1a", 0.6793, 0.4418, 0.5317], ["O", "1a", 0.7879, 0.0506, 0.8745]], "relaxed_in": "r²SCAN+rVV10", "before_relaxation": {"source": "a calculated one from the Alexandria database", "space_group": "P1", "cell": {"a": 4.664, "b": 4.808, "c": 6.499, "alpha": 99.7, "beta": 102.02, "gamma": 111.51}, "sites": [["C", "1a", 0, 0, 0], ["As", "1a", 0.0716, 0.5701, 0.6622], ["As", "1a", 0.4114, 0.0121, 0.3864], ["O", "1a", 0.1041, 0.7806, 0.943], ["O", "1a", 0.126, 0.1443, 0.2147], ["O", "1a", 0.1307, 0.8972, 0.5433], ["O", "1a", 0.6351, 0.4127, 0.5491], ["O", "1a", 0.8116, 0.067, 0.8785]]}}, "values": {"formation_energy_eV_per_atom": -1.274, "energy_above_hull_meV_per_atom": 57, "cohesive_energy_eV_per_atom": 4.78, "band_gap_eV": 4.42, "gap_is_direct": false, "least_direct_gap_eV": 4.48, "density_g_per_cm3": 3.6, "volume_Å3_per_atom": 13.95, "magnetic_order": "none", "dimensions_of_bonding": 2, "is_polar": true, "nearest_neighbours_Å": {"C–O": 1.22, "As–O": 1.78}, "neighbours": {"C": "3 O (1 at 1.22, 1 at 1.32 and 1 at 1.33 Å)", "As1 and As2": "3 O at 1.78 to 1.88 Å [AsO₃ trigonal pyramid]", "O1 and O2": "1 C at 1.32 to 1.33 Å and 1 As at 1.86 to 1.88 Å (C–O–As 116 to 121°)", "O3 and O4": "2 As at 1.78 to 1.79 Å (120 to 123° apart)", "O5": "1 C at 1.22 Å"}, "lowest_mixture_of_other_formulas": [{"formula": "As2O3", "space_group": "P2_1/c", "share_of_atoms": 0.625, "formation_energy_eV_per_atom": -1.299, "structure_is_from": "the Materials Project"}, {"formula": "CO2", "space_group": "Pa-3", "share_of_atoms": 0.375, "formation_energy_eV_per_atom": -1.384, "structure_is_from": "the Materials Project"}], "energy_above_that_mixture_meV_per_atom": 57}, "notes_on_the_results": {"notes": ["The crystal's relaxation moved far from the starting structure.", "Through its 3 O, C shares corners with 2 As. Through its 3 O, each As shares corners with 1 C and 2 As (As–O–As 120 to 123°).", "The strongest bonds, judged by their lengths, form layers, and the shortest contact between those is As–O at 2.78 Å.", "The formation energy is relative to graphite, grey As and O₂ molecules.", "No moments survive from a start with parallel spins.", "The band gap is indirect, from a point near k = (0.46, −0.52, 0.27) to a point near k = (−0.3, 0.42, 0.49). The least direct gap lies at a point near k = (−0.38, 0.5, 0.5). Here k is in the reciprocal axes of the conventional cell."]}, "run_times": {"relaxation_and_ground_state": ["The learned potential PET-MAD, first guess at the structure, which DFT may not use (8 atoms): 23 s on 4 vCPUs (AMD EPYC).", "r²SCAN+rVV10 single point (8 atoms, 75 k-points, spin-polarised): 14 s on 4 vCPUs (AMD EPYC).", "r²SCAN+rVV10 relaxation, 3 runs (8 atoms): from 7 s (100 k-points, 2 steps) to 14 s (75 k-points, 14 steps) on 16 vCPUs (AMD EPYC), summing to 34 s.", "r²SCAN+rVV10 single point with band energies (8 atoms, 100 k-points, bands at 276 k-points): 13 s on 16 vCPUs (AMD EPYC).", "r²SCAN+rVV10 single point with band energies, 2 runs (8 atoms, 100 k-points): 9 s (bands at 74 k-points) and 13 s (bands at 30 k-points) on 4 vCPUs (AMD EPYC).", "Together these used 16 vCPU-minutes."]}}